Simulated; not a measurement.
{"series": "Guests making the same hops into vacancies of amorphous W₅₀Si₂₀N₃₀: hop 2, between sites of W", "what_changes": "the guest", "about": "These values are gathered from the members' own records, and the series may have further members that aren't given here. A pair of members is compared in the methods that have both. The methods disagree on it if two put it in opposite orders, each by more than any stated margin, and it's otherwise too close to tell if one is within that margin. Signs are counted likewise. A percentage is null where the mean size is within the margin. Agreement between methods doesn't show that they're right.", "quantities": [{"quantity": "the energy of putting the guest on that site, against both elements, in eV", "methods_and_checks": ["Plane-wave PAW DFT, on paths that a learned potential proposed, in cells of 100 to 120 atoms that learned potentials quenched. The other methods are single points on them, and PBEsol's and RPBE's are scaled to their own volumes. This sort of host hasn't been checked. In metallic glasses, changes between guests in the main method's mean activation over the host's own atom missed those in measured activation energies of diffusion by 105% of their size. Sites differ, and one guest's barriers in one host scatter by a median 60% of their mean."], "members": [{"member": "Li", "r²SCAN": 0.88, "PBEsol": 0.95, "RPBE": 0.79}, {"member": "Be", "r²SCAN": 0.78, "PBEsol": 0.77, "RPBE": 0.65}, {"member": "B", "note": "With no vacancy beside it, the guest slid 1.2 Å off the site.", "r²SCAN": 1.02, "PBEsol": 0.93, "RPBE": 0.85}, {"member": "Na", "r²SCAN": 3.01, "PBEsol": 3.13, "RPBE": 3.04}, {"member": "Mg", "r²SCAN": 1.12, "PBEsol": 1.23, "RPBE": 1.09}, {"member": "Al", "r²SCAN": 0.23, "PBEsol": 0.3, "RPBE": 0.22}, {"member": "Si", "r²SCAN": 0.57, "PBEsol": 0.31, "RPBE": 0.46}, {"member": "P", "r²SCAN": 0.89, "PBEsol": 0.55, "RPBE": 0.78}, {"member": "K", "r²SCAN": 5.38, "PBEsol": 5.24, "RPBE": 5.35}, {"member": "Ti", "r²SCAN": -1.25, "PBEsol": -1.14, "RPBE": -1.1}, {"member": "V", "r²SCAN": -0.79, "PBEsol": -0.66, "RPBE": -0.69}, {"member": "Cr"}, {"member": "Mn"}, {"member": "Fe"}, {"member": "Co"}, {"member": "Ni"}, {"member": "Cu", "r²SCAN": 1.28, "PBEsol": 1.32, "RPBE": 1.18}, {"member": "Zn", "r²SCAN": 1.4, "PBEsol": 1.45, "RPBE": 1.37}, {"member": "Ga", "r²SCAN": 1.17, "PBEsol": 1.11, "RPBE": 1.13}, {"member": "Ge", "r²SCAN": 1.52, "PBEsol": 1.23, "RPBE": 1.35}, {"member": "Y", "r²SCAN": 1.16, "PBEsol": 1.01, "RPBE": 1.06}, {"member": "Zr", "r²SCAN": -0.59, "PBEsol": -0.57, "RPBE": -0.54}, {"member": "Nb", "r²SCAN": -0.75, "PBEsol": -0.66, "RPBE": -0.67}, {"member": "Mo", "r²SCAN": -0.26, "PBEsol": -0.23, "RPBE": -0.25}, {"member": "Ru", "r²SCAN": 0.01, "PBEsol": 0.18, "RPBE": -0.01}, {"member": "Rh", "r²SCAN": 0.08, "PBEsol": 0.2, "RPBE": 0.03}, {"member": "Pd", "r²SCAN": 0.76, "PBEsol": 0.71, "RPBE": 0.64}, {"member": "Ag", "r²SCAN": 2.49, "PBEsol": 2.37, "RPBE": 2.32}, {"member": "In", "r²SCAN": 2.52, "PBEsol": 2.53, "RPBE": 2.57}, {"member": "Sn", "r²SCAN": 2.4, "PBEsol": 2.32, "RPBE": 2.33}, {"member": "Sb", "r²SCAN": 2.73, "PBEsol": 2.48, "RPBE": 2.56}, {"member": "La", "r²SCAN": 2.84, "PBEsol": 2.52, "RPBE": 2.63}, {"member": "Hf", "r²SCAN": -0.7, "PBEsol": -0.62, "RPBE": -0.56}, {"member": "Ta", "r²SCAN": -0.73, "PBEsol": -0.63, "RPBE": -0.63}, {"member": "Re", "r²SCAN": 0.02, "PBEsol": 0.17, "RPBE": 0.05}, {"member": "Ir", "r²SCAN": 0.15, "PBEsol": 0.32, "RPBE": 0.12}, {"member": "Pt", "r²SCAN": 0.34, "PBEsol": 0.42, "RPBE": 0.29}, {"member": "Au", "r²SCAN": 1.97, "PBEsol": 1.88, "RPBE": 1.82}, {"member": "Bi", "r²SCAN": 4.23, "PBEsol": 3.92, "RPBE": 3.98}]}, {"quantity": "the guest's binding to the vacancy, positive where they attract, in eV", "methods_and_checks": ["Plane-wave PAW DFT, on paths that a learned potential proposed, in cells of 100 to 120 atoms that learned potentials quenched. The other methods are single points on them, and PBEsol's and RPBE's are scaled to their own volumes. This sort of host hasn't been checked. In metallic glasses, changes between guests in the main method's mean activation over the host's own atom missed those in measured activation energies of diffusion by 105% of their size. Sites differ, and one guest's barriers in one host scatter by a median 60% of their mean."], "members": [{"member": "Li", "r²SCAN": 0.34, "PBEsol": 0.41, "RPBE": 0.31}, {"member": "Be", "note": "Its record lists a doubt.", "r²SCAN": 0.12, "PBEsol": 0.03, "RPBE": 0.1}, {"member": "B", "note": "The guest's places with and without the vacancy are 2.6 Å apart, so the difference between two sites would count as binding."}, {"member": "Na", "note": "The pair falls from its start with hardly any barrier, so that is no resting place."}, {"member": "Mg", "r²SCAN": 0.6, "PBEsol": 0.6, "RPBE": 0.56}, {"member": "Al", "note": "Its record lists a doubt.", "r²SCAN": 0.34, "PBEsol": 0.26, "RPBE": 0.31}, {"member": "Si", "note": "Its record lists a doubt.", "r²SCAN": 0.3, "PBEsol": 0.19, "RPBE": 0.27}, {"member": "P", "note": "Its record lists a doubt.", "r²SCAN": 0.14, "PBEsol": 0.05, "RPBE": 0.11}, {"member": "K", "note": "The guest's places with and without the vacancy are 1.2 Å apart, so the difference between two sites might count as binding."}, {"member": "Ti", "r²SCAN": 0.27, "PBEsol": 0.24, "RPBE": 0.25}, {"member": "V", "r²SCAN": 0.04, "PBEsol": 0.03, "RPBE": 0.04}, {"member": "Cr"}, {"member": "Mn"}, {"member": "Fe"}, {"member": "Co"}, {"member": "Ni"}, {"member": "Cu", "r²SCAN": 0.14, "PBEsol": 0.21, "RPBE": 0.14}, {"member": "Zn", "note": "Its record lists a doubt.", "r²SCAN": 0.33, "PBEsol": 0.28, "RPBE": 0.32}, {"member": "Ga", "note": "Its record lists a doubt.", "r²SCAN": 0.38, "PBEsol": 0.29, "RPBE": 0.35}, {"member": "Ge", "r²SCAN": 0.39, "PBEsol": 0.27, "RPBE": 0.34}, {"member": "Y", "note": "The pair falls from its start with hardly any barrier, so that is no resting place."}, {"member": "Zr", "note": "Its record lists a doubt.", "r²SCAN": 0.68, "PBEsol": 0.67, "RPBE": 0.61}, {"member": "Nb", "r²SCAN": 0.18, "PBEsol": 0.17, "RPBE": 0.15}, {"member": "Mo", "r²SCAN": 0.0, "PBEsol": 0.03, "RPBE": -0.01}, {"member": "Ru", "r²SCAN": 0.2, "PBEsol": 0.25, "RPBE": 0.12}, {"member": "Rh", "r²SCAN": 0.4, "PBEsol": 0.43, "RPBE": 0.3}, {"member": "Pd", "r²SCAN": 0.36, "PBEsol": 0.36, "RPBE": 0.31}, {"member": "Ag", "r²SCAN": 0.53, "PBEsol": 0.58, "RPBE": 0.5}, {"member": "In", "r²SCAN": 0.73, "PBEsol": 0.67, "RPBE": 0.68}, {"member": "Sn", "r²SCAN": 0.67, "PBEsol": 0.59, "RPBE": 0.61}, {"member": "Sb", "note": "Its record lists a doubt.", "r²SCAN": 0.66, "PBEsol": 0.57, "RPBE": 0.6}, {"member": "La", "note": "The guest's places with and without the vacancy are 1.6 Å apart, so the difference between two sites might count as binding."}, {"member": "Hf", "note": "Its record lists a doubt.", "r²SCAN": 0.55, "PBEsol": 0.53, "RPBE": 0.51}, {"member": "Ta", "r²SCAN": 0.16, "PBEsol": 0.15, "RPBE": 0.14}, {"member": "Re", "r²SCAN": 0.0, "PBEsol": 0.07, "RPBE": -0.02}, {"member": "Ir", "note": "Its record lists a doubt.", "r²SCAN": 0.34, "PBEsol": 0.35, "RPBE": 0.27}, {"member": "Pt", "r²SCAN": 0.29, "PBEsol": 0.29, "RPBE": 0.25}, {"member": "Au", "note": "Its record lists a doubt.", "r²SCAN": 0.41, "PBEsol": 0.44, "RPBE": 0.39}, {"member": "Bi", "note": "Its record lists a doubt.", "r²SCAN": 2.08, "PBEsol": 1.85, "RPBE": 1.89}]}, {"quantity": "the hop's barrier, in eV", "methods_and_checks": ["Plane-wave PAW DFT, on paths that a learned potential proposed, in cells of 100 to 120 atoms that learned potentials quenched. The other methods are single points on them, and PBEsol's and RPBE's are scaled to their own volumes. This sort of host hasn't been checked. In metallic glasses, changes between guests in the main method's mean activation over the host's own atom missed those in measured activation energies of diffusion by 105% of their size. Sites differ, and one guest's barriers in one host scatter by a median 60% of their mean."], "members": [{"member": "Li", "note": "The guest hardly rests at its start, as its path rises by under 0.05 eV, on the band or in the single points."}, {"member": "Be", "note": "Its record lists a doubt.", "r²SCAN": 0.65, "PBEsol": 0.29, "RPBE": 0.57}, {"member": "B", "note": "Its record lists a doubt.", "r²SCAN": 2.95, "PBEsol": 2.74, "RPBE": 2.45}, {"member": "Na", "note": "The guest hardly rests at its start, as its path rises by under 0.05 eV, on the band or in the single points."}, {"member": "Mg", "r²SCAN": 0.17, "PBEsol": -0.04, "RPBE": 0.16}, {"member": "Al", "note": "Its record lists a doubt.", "r²SCAN": 1.17, "PBEsol": 0.84, "RPBE": 1.13}, {"member": "Si", "note": "Its record lists a doubt.", "r²SCAN": 1.86, "PBEsol": 1.61, "RPBE": 1.78}, {"member": "P", "note": "Its record lists a doubt.", "r²SCAN": 1.76, "PBEsol": 1.76, "RPBE": 1.71}, {"member": "K", "note": "From both sites the guest relaxed to within 1 Å of one place, so it makes no hop between them."}, {"member": "Ti", "r²SCAN": 1.08, "PBEsol": 0.88, "RPBE": 1.01}, {"member": "V", "r²SCAN": 1.45, "PBEsol": 1.52, "RPBE": 1.54}, {"member": "Cr"}, {"member": "Mn"}, {"member": "Fe"}, {"member": "Co"}, {"member": "Ni"}, {"member": "Cu", "r²SCAN": 0.84, "PBEsol": 0.67, "RPBE": 0.82}, {"member": "Zn", "note": "Its record lists a doubt.", "r²SCAN": 0.61, "PBEsol": 0.38, "RPBE": 0.59}, {"member": "Ga", "note": "Its record lists a doubt.", "r²SCAN": 1.12, "PBEsol": 0.82, "RPBE": 1.06}, {"member": "Ge", "r²SCAN": 1.55, "PBEsol": 1.18, "RPBE": 1.47}, {"member": "Y", "note": "The guest hardly rests at its start, as its path rises by under 0.05 eV, on the band or in the single points."}, {"member": "Zr", "note": "Its record lists a doubt.", "r²SCAN": 0.64, "PBEsol": 0.55, "RPBE": 0.69}, {"member": "Nb", "r²SCAN": 1.43, "PBEsol": 1.27, "RPBE": 1.4}, {"member": "Mo", "r²SCAN": 1.86, "PBEsol": 1.67, "RPBE": 1.82}, {"member": "Ru", "r²SCAN": 2.38, "PBEsol": 2.21, "RPBE": 2.26}, {"member": "Rh", "r²SCAN": 1.92, "PBEsol": 1.7, "RPBE": 1.79}, {"member": "Pd", "r²SCAN": 1.12, "PBEsol": 0.93, "RPBE": 1.1}, {"member": "Ag", "r²SCAN": 0.38, "PBEsol": 0.26, "RPBE": 0.43}, {"member": "In", "r²SCAN": 0.37, "PBEsol": 0.13, "RPBE": 0.35}, {"member": "Sn", "r²SCAN": 0.91, "PBEsol": 0.62, "RPBE": 0.84}, {"member": "Sb", "note": "Its record lists a doubt.", "r²SCAN": 1.22, "PBEsol": 0.84, "RPBE": 1.07}, {"member": "La", "note": "From both sites the guest relaxed to within 1 Å of one place, so it makes no hop between them."}, {"member": "Hf", "note": "Its record lists a doubt.", "r²SCAN": 0.84, "PBEsol": 0.7, "RPBE": 0.83}, {"member": "Ta", "r²SCAN": 1.59, "PBEsol": 1.39, "RPBE": 1.53}, {"member": "W", "r²SCAN": 2.16, "PBEsol": 1.92, "RPBE": 2.09}, {"member": "Re", "r²SCAN": 2.41, "PBEsol": 2.22, "RPBE": 2.31}, {"member": "Ir", "note": "Its record lists a doubt.", "r²SCAN": 1.81, "PBEsol": 1.51, "RPBE": 1.69}, {"member": "Pt", "r²SCAN": 1.72, "PBEsol": 1.42, "RPBE": 1.65}, {"member": "Au", "note": "Its record lists a doubt.", "r²SCAN": 0.68, "PBEsol": 0.38, "RPBE": 0.65}, {"member": "Bi", "note": "Its record lists a doubt.", "r²SCAN": 1.31, "PBEsol": 0.82, "RPBE": 1.23}]}, {"quantity": "the energy of forming the vacancy beside the guest and making the hop, over that for the host's own atom, in eV", "methods_and_checks": ["Plane-wave PAW DFT, on paths that a learned potential proposed, in cells of 100 to 120 atoms that learned potentials quenched. The other methods are single points on them, and PBEsol's and RPBE's are scaled to their own volumes. This sort of host hasn't been checked. In metallic glasses, changes between guests in the main method's mean activation over the host's own atom missed those in measured activation energies of diffusion by 105% of their size. Sites differ, and one guest's barriers in one host scatter by a median 60% of their mean."], "members": [{"member": "Li", "note": "The guest hardly rests at its start, as its path rises by under 0.05 eV, on the band or in the single points."}, {"member": "Be", "note": "Its record lists a doubt.", "r²SCAN": -1.63, "PBEsol": -1.66, "RPBE": -1.62}, {"member": "B", "note": "The guest's places with and without the vacancy are 2.6 Å apart, so the difference between two sites would count as binding."}, {"member": "Na", "note": "The guest hardly rests at its start, as its path rises by under 0.05 eV, on the band or in the single points."}, {"member": "Mg", "r²SCAN": -2.6, "PBEsol": -2.56, "RPBE": -2.49}, {"member": "Al", "note": "Its record lists a doubt.", "r²SCAN": -1.33, "PBEsol": -1.35, "RPBE": -1.27}, {"member": "Si", "note": "Its record lists a doubt.", "r²SCAN": -0.6, "PBEsol": -0.49, "RPBE": -0.58}, {"member": "P", "note": "Its record lists a doubt.", "r²SCAN": -0.55, "PBEsol": -0.21, "RPBE": -0.49}, {"member": "K", "note": "From both sites the guest relaxed to within 1 Å of one place, so it makes no hop between them."}, {"member": "Ti", "r²SCAN": -1.35, "PBEsol": -1.28, "RPBE": -1.33}, {"member": "V", "r²SCAN": -0.75, "PBEsol": -0.42, "RPBE": -0.59}, {"member": "Cr"}, {"member": "Mn"}, {"member": "Fe"}, {"member": "Co"}, {"member": "Ni"}, {"member": "Cu", "r²SCAN": -1.46, "PBEsol": -1.46, "RPBE": -1.41}, {"member": "Zn", "note": "Its record lists a doubt.", "r²SCAN": -1.88, "PBEsol": -1.82, "RPBE": -1.82}, {"member": "Ga", "note": "Its record lists a doubt.", "r²SCAN": -1.42, "PBEsol": -1.39, "RPBE": -1.38}, {"member": "Ge", "r²SCAN": -1.0, "PBEsol": -1.01, "RPBE": -0.96}, {"member": "Y", "note": "The guest hardly rests at its start, as its path rises by under 0.05 eV, on the band or in the single points."}, {"member": "Zr", "note": "Its record lists a doubt.", "r²SCAN": -2.2, "PBEsol": -2.04, "RPBE": -2.01}, {"member": "Nb", "r²SCAN": -0.92, "PBEsol": -0.83, "RPBE": -0.83}, {"member": "Mo", "r²SCAN": -0.3, "PBEsol": -0.27, "RPBE": -0.26}, {"member": "Ru", "r²SCAN": 0.02, "PBEsol": 0.05, "RPBE": 0.05}, {"member": "Rh", "r²SCAN": -0.65, "PBEsol": -0.65, "RPBE": -0.6}, {"member": "Pd", "r²SCAN": -1.4, "PBEsol": -1.36, "RPBE": -1.3}, {"member": "Ag", "r²SCAN": -2.31, "PBEsol": -2.24, "RPBE": -2.16}, {"member": "In", "r²SCAN": -2.53, "PBEsol": -2.46, "RPBE": -2.42}, {"member": "Sn", "r²SCAN": -1.92, "PBEsol": -1.89, "RPBE": -1.86}, {"member": "Sb", "note": "Its record lists a doubt.", "r²SCAN": -1.61, "PBEsol": -1.65, "RPBE": -1.62}, {"member": "La", "note": "From both sites the guest relaxed to within 1 Å of one place, so it makes no hop between them."}, {"member": "Hf", "note": "Its record lists a doubt.", "r²SCAN": -1.88, "PBEsol": -1.75, "RPBE": -1.78}, {"member": "Ta", "r²SCAN": -0.73, "PBEsol": -0.68, "RPBE": -0.7}, {"member": "Re", "r²SCAN": 0.25, "PBEsol": 0.23, "RPBE": 0.24}, {"member": "Ir", "note": "Its record lists a doubt.", "r²SCAN": -0.69, "PBEsol": -0.76, "RPBE": -0.66}, {"member": "Pt", "r²SCAN": -0.74, "PBEsol": -0.79, "RPBE": -0.69}, {"member": "Au", "note": "Its record lists a doubt.", "r²SCAN": -1.89, "PBEsol": -1.98, "RPBE": -1.83}, {"member": "Bi", "note": "Its record lists a doubt.", "r²SCAN": -2.93, "PBEsol": -2.95, "RPBE": -2.75}]}]}